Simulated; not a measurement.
{"formula": "Na2BiAsSe4", "space_group": "P2/m", "property": "electric field gradients and quadrupole couplings", "method": {"name": "r²SCAN+rVV10", "program": "dft", "known_error": "In our tests on 74 crystals, 83 quadrupole couplings of various elements lay typically 10% from the measured ones, and within 25% four times in five, though small ones can be far off."}, "notes": ["The gradients are for atoms at rest. Vzz is the tensor's principal value of largest size. A coupling is the size of eQVzz/h, for the isotope's tabulated quadrupole moment Q (Stone, IAEA, INDC(NDS)-0833, 2021, and for Bi arXiv:2503.19488). A site's number counts its element's sites in the structure's order. The gradients are calculated with harder PAW data than usual, which can change the gradients at elements other than Bi by about a tenth.", "Spin–orbit coupling is left out, which can move the gradients at and beside Bi. In our tests it moved some heavy elements' by next to nothing, and Bi's in Bi₂Se₃ by over half.", "The remaining notes are on the crystal's structure and ground state.", "With spin–orbit coupling a gap in r²SCAN+rVV10 is usually too narrow, so it needn't be nearer the real one than the gap without."], "caution": "The crystal's structure or ground state is in some doubt; see the notes after the results.", "values": {"sites": {"Na1": {"Vzz_1e21_V_per_m2": -0.18, "asymmetry": 0.57, "isotope": "23Na", "quadrupole_coupling_size_MHz": 0.451, "highest_NQR_line_MHz": 0.237}, "Na2": {"Vzz_1e21_V_per_m2": -0.31, "asymmetry": 0.58, "isotope": "23Na", "quadrupole_coupling_size_MHz": 0.787, "highest_NQR_line_MHz": 0.415}, "Bi": {"Vzz_1e21_V_per_m2": 3.03, "asymmetry": 0.39, "Vzz_axis": "at 49° to its shortest bond (to Se)", "isotope": "209Bi", "quadrupole_coupling_size_MHz": 30.9, "highest_NQR_line_MHz": 5.08}, "As": {"Vzz_1e21_V_per_m2": -1.08, "asymmetry": 0.05, "isotope": "75As", "quadrupole_coupling_size_MHz": 8.12, "highest_NQR_line_MHz": 4.06}, "Se1": {"Vzz_1e21_V_per_m2": 7.99, "asymmetry": 0.49}, "Se2": {"Vzz_1e21_V_per_m2": -8.05, "asymmetry": 0.72}}}, "structure": {"cell": {"a": 7.026, "b": 4.039, "c": 7.328, "beta": 108.53}, "sites": [["Na", "1a", 0, 0, 0], ["Na", "1e", 0.5, 0.5, 0], ["Bi", "1f", 0, 0.5, 0.5], ["As", "1g", 0.5, 0, 0.5], ["Se", "2m", 0.2641, 0, 0.7359], ["Se", "2n", 0.2759, 0.5, 0.2753]], "relaxed_in": "r²SCAN+rVV10", "starting_structure": "a calculated one from the Alexandria database"}, "ground_state": {"method": "r²SCAN+rVV10", "program": "dft", "energy_above_hull_meV_per_atom": 49, "magnetic_order": "none"}, "notes_on_the_results": {"notes": ["By Löwdin's projections, Bi's p orbital along the axis of Vzz holds 0.76 electrons, and the two across it 0.76 each on average. These counts move charge from anions to cations, so they compare only between sites with like neighbours, and to about 0.03 electron. In our tests an imbalance of under 0.2 electron followed the gradient poorly.", "The remaining notes are on the crystal's structure and ground state.", "Spin–orbit coupling narrows the gap in r²SCAN+rVV10 little, if at all. In our tests on such compounds of Pb, Bi or Po, that gap was typically 20 to 30% narrower than HSE06's, which may itself be too wide."]}, "run_times": {"this_property": ["r²SCAN+rVV10 single point with electric field gradients (8 atoms, 200 k-points, 800 eV cutoff): 96 s on 4 vCPUs (Intel Xeon).", "r²SCAN+rVV10 single point (8 atoms, 200 k-points): 24 s on 4 vCPUs (Intel Xeon).", "Together these used 8.0 vCPU-minutes."]}}